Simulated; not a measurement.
{"formula": "Cs", "space_group": "Fm-3m", "property": "relaxed structure and ground state", "method": {"name": "revPBE", "program": "dft", "in_general": "The crystal is relaxed with density functional theory in a plane-wave PAW code, using revPBE, a GGA functional, with spin. DFT starts from a learned potential's guess (PET-MAD or PET-OMat) where that lies near the starting structure, and from the starting structure too where the guess goes far. A few collinear magnetic orders are tried wherever a moment survives, and the relaxation keeps the starting symmetry unless such an order lowers it. All this is at 0 K, for perfectly ordered crystals, without zero-point energy, spin–orbit coupling, a Hubbard U or long-range dispersion forces."}, "structure": {"cell": {"a": 8.035}, "sites": [["Cs", "4a", 0, 0, 0]], "relaxed_in": "revPBE", "starting_structure": "a calculated one from the Materials Project", "before_relaxation": {"space_group": "Fm-3m", "cell": {"a": 7.897}, "sites": [["Cs", "4a", 0, 0, 0]]}}, "values": {"volume_Å3_per_atom": 129.7, "density_g_per_cm3": 1.7, "formation_energy_eV_per_atom": -0.002, "band_gap_eV": 0.0, "magnetic_order": "none"}, "notes_on_the_results": {"notes": ["Relaxed Cs: space group Fm-3m, 1 atom in the primitive cell, 129.70 Å³ per atom, 1.70 g/cm³", "Neighbours: Cs has 12 Cs at 5.68 Å [cuboctahedron].", "Formation energy: −0.002 eV per atom, from bcc Cs (space group Im-3m).", "Magnetism: no moments survive from a start with parallel spins.", "Band gap (revPBE): none, so it is a metal. The density of states at the Fermi level, averaged over about 0.1 eV, is 1.32 per eV per atom."]}, "run_times": {"this_calculation": ["revPBE single point (1 atom, 5×5×5 k-mesh, spin-polarised): 1 s on 4 vCPUs (AMD EPYC).", "revPBE relaxation, 2 runs (1 atom): 5 s (9×9×9 k-mesh, 6 steps) and 5 s (12×12×12 k-mesh, 4 steps) on 4 vCPUs (AMD EPYC).", "revPBE single point with band energies (1 atom, 7×7×7 k-mesh, bands at 72 k-points): 2 s on 4 vCPUs (AMD EPYC).", "Together these used 52 vCPU-seconds."]}}